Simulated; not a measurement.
{"formula": "La3Pt4Au2", "space_group": "C2/m", "property": "electric field gradients and quadrupole couplings", "method": {"name": "r²SCAN", "program": "dft", "known_error": "These runs use's own PAW data, which differ from the ground state's."}, "notes": ["The gradients are for atoms at rest. Vzz is the tensor's principal value of largest size. A coupling is the size of eQVzz/h, for the isotope's tabulated quadrupole moment Q (Stone, IAEA, INDC(NDS)-0833, 2021). A site's number counts its element's sites in the structure's order.", "Spin–orbit coupling is left out, which can move the gradients at and beside Pt and Au. In our tests it moved some heavy elements' by next to nothing, and Bi's in Bi₂Se₃ by over half."], "caution": "Some of these results are doubtful; see the notes after them.", "structure": {"cell": {"a": 11.794, "b": 4.245, "c": 9.26, "beta": 115.88}, "sites": [["La", "2a", 0, 0, 0], ["La", "4i", 0.3556, 0, 0.3095], ["Pt", "4i", 0.0683, 0, 0.4178], ["Pt", "4i", 0.2956, 0, 0.9494], ["Au", "4i", 0.3525, 0, 0.6943]], "relaxed_in": "r²SCAN", "starting_structure": "a calculated one from the Alexandria database"}, "values": {"sites": {"La1": {"Vzz_1e21_V_per_m2": 7.5, "asymmetry": 0.18, "isotope": "139La", "quadrupole_coupling_size_MHz": 37.4, "highest_NQR_line_MHz": 7.98}, "La2": {"Vzz_1e21_V_per_m2": 6.54, "asymmetry": 0.26, "isotope": "139La", "quadrupole_coupling_size_MHz": 32.6, "highest_NQR_line_MHz": 6.93}, "Pt1": {"Vzz_1e21_V_per_m2": -24.1, "asymmetry": 0.83}, "Pt2": {"Vzz_1e21_V_per_m2": 30.8, "asymmetry": 0.49}, "Au": {"Vzz_1e21_V_per_m2": 23.6, "asymmetry": 0.73, "Vzz_axis": "at 81° to its shortest bond (to Pt)", "isotope": "197Au", "quadrupole_coupling_size_MHz": 312, "highest_NQR_line_MHz": 169}}}, "ground_state": {"method": "r²SCAN", "program": "dft", "energy_above_hull_meV_per_atom": 59, "magnetic_order": "none"}, "notes_on_the_results": {"notes": ["By Löwdin's projections in the DFT code, Au's d orbitals hold 9.66 electrons, and dxy + dx²−y² − (dxz + dyz)/2 − dz² is −0.02, with z along the axis of Vzz. These counts move charge from anions to cations, so they compare only between sites with like neighbours, and to about 0.03 electron. A positive imbalance makes Vzz more positive, but uneven p orbitals, which aren't counted, often outweigh it.", "The gradient at Pt1 and Pt2 is what is left of large parts that cancel.", "The gradient at Au is less sure than the known error says. Those of linear gold(I) were 11 to 38% too small, and those of square-planar gold(III) up to 1.9 mm/s off, most of all where the measured one is near zero.", "At La1, La2, Pt1 and Pt2, a coarser mesh of k-points may change the gradient by up to a quarter, or by 0.04 × 10²¹ V/m² where it is small.", "We haven't compared a gradient at Pt1 and Pt2 with measurement, so the known error doesn't cover it.", "Where the asymmetry is near 1, Vzz's sign and axis say little."]}, "run_times": {"this_property": ["r²SCAN single point with electric field gradients (9 atoms, 1,920 k-points): 84 s on 16 vCPUs (Intel Xeon).", "r²SCAN single point with electric field gradients on a coarser k-mesh as a check (9 atoms, 972 k-points): 2.2 min on 4 vCPUs (Intel Xeon).", "r²SCAN single point (9 atoms, 480 k-points): 26 s on 16 vCPUs (Intel Xeon).", "Together these used 38 vCPU-minutes."]}}